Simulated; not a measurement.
{"formula": "PtGe3P2", "space_group": "P1", "property": "elastic stiffness", "method": {"name": "r²SCAN, from the stresses under strains of about 1% with the atoms relaxed, at 0 K", "program": "dft", "known_error": "In our tests of r²SCAN on semiconductors and insulators without moments, the bulk modulus was typically 6% from the measured one (167 crystals), and the shear modulus 4%, mostly too high (57). The strained cells have tetrahedra with Blöchl's correction."}, "notes": ["The constants are the independent ones, in Voigt's notation, with x along a and y in the plane of a and b.", "The first three moduli are a polycrystal's, as Hill's means of Reuss's and Voigt's bounds, and they give the sound speeds and the Debye temperature. The hydrostatic bulk modulus is a single crystal's, in the limit of zero pressure. The minimum conductivity is Cahill's estimate of what vibrations alone would carry in the same solid fully disordered, at high temperature, and isn't the crystal's.", "An elastically stable crystal can still have unstable vibrations.", "The values leave out spin–orbit coupling."], "caution": "The crystal's structure or ground state is in some doubt; see the notes after the results.", "structure": {"cell": {"a": 5.017, "b": 5.652, "c": 8.308, "alpha": 91.63, "beta": 93.28, "gamma": 108.49}, "sites": [["Pt", "1a", 0, 0, 0], ["Pt", "1a", 0.1477, 0.2831, 0.4434], ["Ge", "1a", 0.2032, 0.7261, 0.8415], ["Ge", "1a", 0.3245, 0.0293, 0.2495], ["Ge", "1a", 0.5024, 0.2961, 0.6769], ["Ge", "1a", 0.7044, 0.6121, 0.1135], ["Ge", "1a", 0.8173, 0.8826, 0.5189], ["Ge", "1a", 0.8197, 0.2447, 0.1978], ["P", "1a", 0.3332, 0.3879, 0.9247], ["P", "1a", 0.4353, 0.6684, 0.3334], ["P", "1a", 0.6516, 0.968, 0.7687], ["P", "1a", 0.9486, 0.5424, 0.6035]], "relaxed_in": "r²SCAN", "starting_structure": "a calculated one from the Alexandria database"}, "values": {"bulk_modulus_GPa": 114, "shear_modulus_GPa": 77.9, "young_modulus_GPa": 190, "poisson_ratio": 0.22, "elastically_stable": true, "elastic_constants_GPa": {"C11": 179, "C12": 67.6, "C13": 84.8, "C22": 243, "C23": 54.4, "C33": 197, "C44": 78.7, "C55": 104, "C66": 96.0, "C14": 9.7, "C15": 2.6, "C16": -11.0, "C24": -28.7, "C25": -21.5, "C26": 10.3, "C34": 12.5, "C35": 13.3, "C36": -6.5, "C45": -7.3, "C46": -18.4, "C56": 4.5}, "density_g_per_cm3": 7.08, "hydrostatic_bulk_modulus_GPa": 114, "bulk_modulus_bounds_GPa": [114, 115], "shear_modulus_bounds_GPa": [72.5, 83.2], "universal_anisotropy_index": 0.74, "bulk_over_shear_modulus": 1.47, "young_moduli_along_x_y_z_GPa": [131, 192, 150], "linear_compressibilities_along_x_y_z_per_TPa": [3.22, 2.56, 2.99], "longitudinal_sound_speed_km_per_s": 5.55, "transverse_sound_speed_km_per_s": 3.32, "mean_sound_speed_km_per_s": 3.67, "debye_temperature_K": 413, "minimum_lattice_thermal_conductivity_W_per_m_K": 0.97}, "ground_state": {"method": "r²SCAN", "program": "dft", "energy_above_hull_meV_per_atom": 81, "magnetic_order": "none"}, "notes_on_the_results": {"notes": ["The remaining notes are on the crystal's structure and ground state.", "In r²SCAN, a gap as narrow as this crystal's is often half the real one, or less."]}, "run_times": {"this_property": ["r²SCAN relaxation in a fixed cell for the elastic constants, 12 runs (12 atoms, 840 k-points): from 69 s (4 steps) to 1.9 min (6 steps) on 16 vCPUs (AMD EPYC), summing to 17 min."]}}